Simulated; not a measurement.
{"formula": "La2Au", "space_group": "Pnma", "property": "surface energy and work function", "of": {"face": "(1 0 0)", "termination": "half a plane of La, with La at 1.12 Å beneath it as cut"}, "method": {"name": "r²SCAN on a slab", "program": "dft", "known_error": "In our r²SCAN tests, work functions were 0.2 eV too low on average and up to 0.7 (37 faces of 16 crystals), and five elements' mean surface energies within 21% of measurement; compounds' are untested."}, "notes": ["The surface stress is rough: in our test on one face of a metal, it went from 0.8 to 1.9 N/m with the mesh and the thickness.", "The cut leaves half of one plane on each side, and a face that ends in a whole plane can have very different values.", "The cut breaks 18.3 La–La (3.60 to 4.02 Å) and 14.2 La–Au (3.05 to 3.93 Å) bonds per nm², for the two new faces together.", "The slab is bare and stoichiometric. A learned potential (PET-OMat) chose its cut and starting positions, from which r²SCAN relaxed it, with its middle held. A reconstruction may have been missed, and no other thickness was tried.", "The values leave out spin–orbit coupling."], "values": {"surface_energy_J_per_m2": 0.94, "work_function_eV": 2.52, "tensile_surface_stress_averaged_over_directions_N_per_m": 1.3, "outer_atoms_move_out_from_slab_middle_A": {"La": {"least": -0.33, "greatest": -0.2}}}, "structure": {"cell": {"a": 7.466, "b": 5.173, "c": 9.511}, "sites": [["La", "4c", 0.0004, 0.25, 0.1723], ["La", "4c", 0.1499, 0.25, 0.5922], ["Au", "4c", 0.2416, 0.25, 0.9084]], "relaxed_in": "r²SCAN", "starting_structure": "a calculated one from the Materials Project", "slab": {"atoms": 48, "thickness_A": 14.9, "surface_cell": {"a": 5.17, "b": 19.02, "gamma": 90.0}}}, "ground_state": {"method": "r²SCAN", "program": "dft", "energy_above_hull_meV_per_atom": 0, "magnetic_order": "none"}, "notes_on_the_results": {"notes": ["Another cut of this face gives 0.94 J/m², as the mean of its two sides."]}, "run_times": {"this_property": ["The learned potential PET-OMat, first guess at the structure, which DFT may not use (12 atoms): 8 s on 4 vCPUs (Intel Xeon).", "The learned potential PET-OMat, screening and relaxations of candidate slabs, 4 runs (at most 112 atoms): from 32 s (1 face) to 3.4 min (13 faces) on 16 vCPUs, summing to 6.3 min.", "r²SCAN relaxation in a fixed cell, 6 runs (cell with vacuum): from 57 s (24 atoms, 21 k-points, 7 steps) to 5.4 min (48 atoms, 12 k-points, 6 steps) on 16 vCPUs (AMD EPYC), summing to 13 min.", "r²SCAN single point, 11 runs: from 24 s (12 atoms, 594 k-points) to 4.3 min (48 atoms, 30 k-points, cell with vacuum) on 16 vCPUs (AMD EPYC), summing to 17 min.", "Together these used 9.6 vCPU-hours.", "These runs were for 6 cuts of its faces together."]}}